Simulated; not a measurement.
{"formula": "FeAl2I8", "space_group": "C2/m", "property": "orbital make-up of the electronic states", "method": {"name": "r²SCAN+U+rVV10 (U = 2.5 eV on Fe), with Löwdin's projections of the states", "program": "our DFT code", "known_error": "In our tests on eleven compounds of Cr to Ni, VASP's U, which acts on other orbitals than our DFT code's, gave the d states 1 to 9 points more of the valence edge, in one made the lowest empty state another band's, and moved the d states' centre up by up to 0.4 eV and the anion's p down by up to 0.6 in the five where those were compared, while another choice of orbitals often changes a share by 10 to 60% of itself."}, "notes": ["Our DFT code projects the states on free atoms' orbitals, made orthogonal by Löwdin's method, and our own script averages over energy, so counts and shares are approximate.", "A shell's centre is the mean energy of the middle 80% of its filled states, over all its element's atoms, and its marks are the means around their 10% and 90% points. Its count includes its share of the bonds, so a formally empty shell has one too.", "Energies are from the valence-band top, and states are counted down to −12 eV, or −17 for Al 3p and I 5p. A shell may have gaps between its marks, so its centre is a mean and needn't be a level. Weight in a distant band can pull a mark far out, and the centre too.", "The U lowers the filled states of the shell that it acts on and raises the empty ones, so these figures depend on its size.", "The shares of the highest filled and the lowest empty state are means over any states that are degenerate with them. Those within 0.3 eV can differ, since a flatter band nearby can outweigh that state.", "The rest of the states lies in shells that aren't named, such as most elements' outer s, or in no orbital, as between the atoms. Most metals' empty p shells aren't projected on, so their neighbours' counts and shares take in part of that weight.", "These states are calculated without spin–orbit coupling, which would split I 5p.", "The remaining notes are on the crystal's structure and ground state.", "In our tests on five chlorides and bromides, the gap in r²SCAN with a U was up to 1.5 eV too narrow.", "With spin–orbit coupling a gap in r²SCAN+U+rVV10 is usually too narrow, so it needn't be nearer the real one than the gap without.", "r²SCAN+U+rVV10 can choose the wrong magnetic order, or give one to a crystal that really has none."], "caution": "The crystal's structure or ground state is in some doubt; see the notes after the results.", "values": {"filled_shells": {"Fe 3d": {"electrons_per_atom": 6.3, "centre_eV": -4.04, "lower_mark_eV": -5.3, "upper_mark_eV": -0.9}, "Al 3p": {"electrons_per_atom": 1.8, "centre_eV": null, "lower_mark_eV": null, "upper_mark_eV": -1.7}, "I 5p": {"electrons_per_atom": 5.3, "centre_eV": -1.56, "lower_mark_eV": -3.7, "upper_mark_eV": -0.3}}, "shares_within_0.3_eV_of_the_valence_band_top_percent": {"I 5p": 97, "Fe 3d": 2, "Al 3p": 1, "the rest": 1}, "shares_within_0.3_eV_of_the_conduction_band_bottom_percent": {"Fe 3d": 88, "I 5p": 9, "Al 3p": 1, "the rest": 3}, "shares_of_the_highest_filled_state_percent": {"I 5p": 98, "Fe 3d": 1, "the rest": 1}, "shares_of_the_lowest_empty_state_percent": {"Fe 3d": 83, "I 5p": 12, "Al 3p": 1, "the rest": 3}}, "structure": {"cell": {"a": 14.387, "b": 8.677, "c": 6.797, "beta": 87.77}, "sites": [["Fe", "2a", 0, 0, 0], ["Al", "4i", 0.1724, 0, 0.3796], ["I", "4i", 0.1714, 0, 0.7573], ["I", "4i", 0.3401, 0, 0.268], ["I", "8j", 0.082, 0.2286, 0.2397]], "relaxed_in": "r²SCAN+U+rVV10 (U = 2.5 eV on Fe)", "starting_structure": "a calculated one, made by putting other elements into a structure from the Materials Project or the Crystallography Open Database and relaxing it with the learned potential PET-OMat"}, "ground_state": {"method": "r²SCAN+U+rVV10", "program": "our DFT code", "energy_above_hull_meV_per_atom": 0, "magnetic_order": "antiferromagnetic"}, "notes_on_the_results": {"notes": ["Part of Al 3p lies far down, among the s bands, which pull its lower mark down to −12.0 eV, and can pull its centre too, which comes out at −5.42 eV, so neither is given as a value.", "The remaining notes are on the crystal's structure and ground state.", "The crystal's relaxation moved far from the starting structure.", "The electrons with a U may settle in several states, and this is the lowest that a search found in this cell.", "The ground state's band edges weren't searched for again with spin–orbit coupling, so its gap with that may be too wide."]}, "run_times": {"this_property": ["Our DFT code, r²SCAN+U+rVV10 single point with density of states (22 atoms, 4×4×4 k-mesh, 8×8×8 k-mesh for the density of states, spin-polarised): 6.3 min on 16 vCPUs (Intel Xeon)."]}}